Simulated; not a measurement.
{"formula": "YIrPdSi2", "space_group": "I-4m2", "property": "optical response and colour of a metal", "method": {"name": "r²SCAN", "program": "dft", "known_error": "In our tests on 21 metals, its reflectance near 633 nm missed the measured one by 4 percentage points in the median, but by 19 to 28 in copper, TiN and AuAl₂, and in an earlier test by 38 in VN."}, "notes": ["The spectrum is that of independent particles, without local fields or spin–orbit coupling. The free electrons' damping isn't calculated, but taken as 0.1 eV. The transitions between bands are smeared by 0.1 eV, and their lifetimes, which would smooth peaks and dips, are left out.", "A reflectance is a flat surface's at normal incidence, and the colour is that of its mirror reflection in daylight. They and ε are means over polarisations. The film is free-standing and has that mean ε, and the sunlight is AM1.5G. The sphere is far smaller than the wavelength, and a value for a range is a mean over photon energy.", "The lowest plasmon is taken as the first energy at which ε₁ rises through zero with an ε₂ under 2, or under 5 if that zero is sharp. The strongest peak of energy loss can lie far higher. Over 8 eV ε₁ often grazes zero, so the plasmon can be many eV wide, and another zero could have counted. Its energy hasn't been tested against measurement."], "structure": {"cell": {"a": 4.08, "c": 9.979}, "sites": [["Y", "2a", 0, 0, 0], ["Ir", "2c", 0, 0.5, 0.25], ["Pd", "2d", 0, 0.5, 0.75], ["Si", "4e", 0, 0, 0.3814]], "relaxed_in": "r²SCAN", "starting_structure": "a calculated one from the Open Quantum Materials Database"}, "values": {"unscreened_plasma_energy_of_free_electrons_eV": 3.88, "least_unscreened_plasma_energy_over_polarisations_eV": 3.54, "polarisation_of_plasmon_and_onset": "along c", "lowest_plasmon_eV": 16.82, "interband_onset_eV": null, "reflectance_percent": {"450 nm": 45, "550 nm": 54, "633 nm": 56, "650 nm": 58}, "permittivity_at_633_nm": {"ε1": -4.3, "ε2": 16}, "interband_ε2": {"0.5 eV": 65, "0.75 eV": 44, "1 eV": 30, "1.25 eV": 30, "1.5 eV": 25, "2 eV": 15, "3 eV": 8.5, "5 eV": 7.6}, "plasmonic_quality_−ε1/ε2_at_633_nm": 0.27, "colour_CIELAB": {"L*": 78, "a*": -4, "b*": 8, "C*": 9}, "sunlight_absorbed_by_an_opaque_piece_percent": 42, "daylight_through_a_10_nm_film_percent": 30, "width_of_hyperbolic_range_eV": 0.0, "absorption_of_a_small_sphere_in_water_um2_per_um3": {"400 to 700 nm": 22, "700 to 1350 nm": 5.0}, "mean_interband_ε2_from_800_to_2500_nm": 36}, "ground_state": {"method": "r²SCAN", "program": "dft", "energy_above_hull_meV_per_atom": 59, "magnetic_order": "none"}, "notes_on_the_results": {"notes": ["The free electrons' plasma energy is 3.88 eV (3.5 across c and 4.5 along c). The plasmon is given for light polarised along c, where the crystal conducts best. That polarisation's ε₁ first rises through zero at 2.82 eV, but with an ε₂ of 4.7 that is too damped to count as a plasmon. With such a loss a zero counts only if its width is under a fifth of its energy, and this one's width is 0.59 eV. The lowest zero that is sharp, or has little loss, is the plasmon at 16.82 eV.", "For light polarised along c, the ε₂ of the transitions between bands is already over 1 at 0.3 eV, the lowest energy that is looked at, so no onset is given. A clear window, in which it stays under 1 just above the plasmon, is looked for only where the plasmon lies under 5 eV.", "At 633 nm, depending on the polarisation, it reflects 53% across c and 62% along c, a contrast of 9 points.", "The absorption of a small sphere of it in water has no strong, clear peak between 0.5 and 5 eV, but rises to 48 μm² per μm³ by 5 eV. The sphere's plasmon needs ε₁ near −3.5 and a small ε₂.", "From 7.02 eV to 7.81 eV, ε₁ is negative for one polarisation and positive for another, and that is the widest of several such stretches. But to count as hyperbolic it has to be larger in size than ε₂ in both, and no such range is 0.05 eV wide. Within that stretch it comes nearest at 7.55 eV, where ε is 0.47 + 6.6i across c and −0.51 + 7.1i along c."]}, "run_times": {"this_property": ["r²SCAN single point with independent-particle optics (5 atoms, 864 k-points, 69 bands, k·p interpolation between the k-points): 46 s on 4 vCPUs (AMD EPYC)."]}}